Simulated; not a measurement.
{"formula": "Sc2MoInC", "space_group": "P4/mmm", "property": "plasma frequency and Fermi velocity", "method": {"name": "r²SCAN", "program": "The DFT code and BoltzTraP2 26.3.1", "known_error": "In our tests on 28 metals, its plasma frequencies missed the measured ones by 13% in the median and were mostly too high, most of all in the magnets Fe and FeSn, at 1.7 and 2.6 times the measured."}, "notes": ["BoltzTraP2 interpolated the bands from 216 irreducible k-points. The sums over the Fermi surface are at 300 K, without spin–orbit coupling. The plasma frequency is Drude's, unscreened. All electrons are taken to have one mean free path λ, which isn't calculated. Correlations that make electrons heavier are left out."], "values": {"plasma_frequency_eV": 2.95, "rms_fermi_velocity_1e5_m_per_s": 3.41, "resistivity_times_mean_free_path_1e-16_ohm_m2": 22.2, "lowest_plasma_frequency_eV": 2.35, "highest_plasma_frequency_eV": 3.89, "resistivity_times_mean_free_path_along_best_axis_1e-16_ohm_m2": 13.8, "resistivity_times_mean_free_path_along_worst_axis_1e-16_ohm_m2": 31.9}, "structure": {"cell": {"a": 4.564, "c": 4.123}, "sites": [["Sc", "2e", 0, 0.5, 0.5], ["Mo", "1a", 0, 0, 0], ["In", "1c", 0.5, 0.5, 0], ["C", "1b", 0, 0, 0.5]], "relaxed_in": "r²SCAN", "starting_structure": "a calculated one from the Alexandria database"}, "ground_state": {"method": "r²SCAN", "program": "dft", "energy_above_hull_meV_per_atom": 106, "magnetic_order": "none"}, "notes_on_the_results": {"notes": ["The plasma frequency is 2.35 eV in the ab plane and 3.89 along c, with a root mean square of 2.95. On their own k-mesh, these sums have 0.49 states per eV and atom at the Fermi level.", "The resistivity times λ is 31.9 × 10⁻¹⁶ Ω m² in the ab plane and 13.8 along c, with a harmonic mean of 22.2."]}, "run_times": {"this_property": ["r²SCAN single point with band energies, 3 runs (5 atoms, 490 k-points): from 8 s (bands at 216 k-points) to 15 s (bands at 320 k-points) on 4 vCPUs (AMD EPYC), summing to 32 s.", "BoltzTraP2, band interpolation and Boltzmann transport, 2 runs (5 atoms, 5 bands): 4 s (90 irreducible k-points) and 5 s (216 irreducible k-points) on 4 vCPUs (AMD EPYC).", "Together these used 2.7 vCPU-minutes."]}}